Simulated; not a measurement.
{"formula": "SrTa2N4", "space_group": "Cmcm", "property": "electric field gradients and quadrupole couplings", "method": {"name": "r²SCAN", "program": "dft", "known_error": "In our tests on 74 crystals, 83 quadrupole couplings of various elements lay typically 10% from the measured ones, and within 25% four times in five, though small ones can be far off."}, "notes": ["The gradients are for atoms at rest. Vzz is the tensor's principal value of largest size. A coupling is the size of eQVzz/h, for the isotope's tabulated quadrupole moment Q (Stone, IAEA, INDC(NDS)-0833, 2021). A site's number counts its element's sites in the structure's order.", "Spin–orbit coupling is left out, which can move the gradients at and beside Ta. In our tests it moved some heavy elements' by next to nothing, and Bi's in Bi₂Se₃ by over half."], "caution": "Some of these results are doubtful; see the notes after them.", "structure": {"cell": {"a": 3.131, "b": 10.521, "c": 10.651}, "sites": [["Sr", "4c", 0, 0.1102, 0.25], ["Ta", "8f", 0, 0.3648, 0.074], ["N", "4a", 0, 0, 0], ["N", "4c", 0, 0.4245, 0.25], ["N", "8f", 0, 0.2547, 0.6038]], "relaxed_in": "r²SCAN", "starting_structure": "a calculated one from the Alexandria database"}, "values": {"sites": {"Sr": {"Vzz_1e21_V_per_m2": -7.14, "asymmetry": 0.14, "isotope": "87Sr", "quadrupole_coupling_size_MHz": 52.6, "highest_NQR_line_MHz": 8.76}, "Ta": {"Vzz_1e21_V_per_m2": 15.1, "asymmetry": 0.57, "isotope": "181Ta", "quadrupole_coupling_size_MHz": 1159, "highest_NQR_line_MHz": 240}, "N1": {"Vzz_1e21_V_per_m2": 2.17, "asymmetry": 0.95, "Vzz_axis": "along a", "isotope": "14N", "quadrupole_coupling_size_MHz": 1.07, "highest_NQR_line_MHz": 1.06}, "N2": {"Vzz_1e21_V_per_m2": -2.06, "asymmetry": 0.78, "Vzz_axis": "along c", "isotope": "14N", "quadrupole_coupling_size_MHz": 1.02, "highest_NQR_line_MHz": 0.963}, "N3": {"Vzz_1e21_V_per_m2": 1.64, "asymmetry": 0.24, "Vzz_axis": "at 52° to its shortest bond (to Ta)", "isotope": "14N", "quadrupole_coupling_size_MHz": 0.809, "highest_NQR_line_MHz": 0.655}}}, "ground_state": {"method": "r²SCAN", "program": "dft", "energy_above_hull_meV_per_atom": 3, "magnetic_order": "none"}, "notes_on_the_results": {"notes": ["By Löwdin's projections, N1's p orbital along the axis of Vzz holds 1.38 electrons, and the two across it 1.45 each on average; N2's p orbital along the axis of Vzz holds 1.44 electrons, and the two across it 1.36 each on average; N3's p orbital along the axis of Vzz holds 1.36 electrons, and the two across it 1.42 each on average. These counts move charge from anions to cations, so they compare only between sites with like neighbours, and to about 0.03 electron. In our tests an imbalance of under 0.2 electron followed the gradient poorly.", "Where the asymmetry is near 1, Vzz's sign and axis say little.", "The remaining notes are on the crystal's structure and ground state.", "At its size, the gap in r²SCAN is typically 20 to 40% too narrow, by our tests, and can be under half the real one."]}, "run_times": {"this_property": ["r²SCAN single point with electric field gradients (14 atoms, 240 k-points): 11 s on 4 vCPUs (AMD EPYC).", "r²SCAN single point (14 atoms, 240 k-points): 16 s on 4 vCPUs (AMD EPYC).", "Together these used 1.8 vCPU-minutes."]}}